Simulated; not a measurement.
{"material": "amorphous Tb₀.₉Ta₀.₁O₁.₃₇N₀.₁₅ on GaN", "family": "amorphous insulators on GaN and silicon carbide", "design": {"channel": "GaN", "host": "Tb", "guest": "Ta", "share": 0.1, "nitrogen": 0.1}, "what": "one cell of amorphous Tb₀.₉Ta₀.₁O₁.₃₇N₀.₁₅", "formula": "Ta4Tb36N6O55", "method": "Quenched from the melt with the learned potential PET-MAD, which also gave the vibrations, and relaxed with its cell in r²SCAN (our DFT code). The gap with vibrations is from one snapshot, so its difference from the gap at rest is noisy. A gap is at Γ. It passes over one filled level for every 20 anions, and up to as many empty ones that are spread over fewer than ten atoms. The optical permittivity is from r²SCAN in VASP.", "check_against_measurements": {"summary": "Barriers for holes were compared with 18 photoemission values from three groups, mostly of simple oxides on GaN. A change of insulator within one group's values was 0.63 eV off, against 1.03 eV for predicting no change, but among the metal oxides alone it was hardly better than predicting no change. Barriers for electrons failed the same check (1.6 eV off, no better than no change), and oxynitrides, the interface's own dipole and the other properties are unchecked.", "properties": {"barrier for holes": {"bar": "missed, with an error in a change of 0.63 eV, where 0.5 was allowed and predicting no change gives 1.03", "least_change_taken_as_resolved": "0.65 eV"}}, "failed": {"barrier for electrons": "an error in a change of 1.63 eV, against a bar of 0.50 and 1.60 for predicting no change"}}, "known_limit": "Against 12 measured cases on GaN and SiC, ten of this method's conduction edges were within about 0.8 eV, as often high as low. MgO's was about 3 eV too low, and that of an oxide of Al and Ti 1.5 eV too high. So a change in the barrier for electrons between insulators was no better than predicting none. Where our DFT code holds a lanthanide's 4f shell in the core, it uses pslibrary's PAW files with an added f projector. That projector was set by agreement with VASP, so a repeat in VASP isn't wholly independent.", "caveats": ["The learned potential treated Tb as Y. DFT has Tb with its 4f shell in the core, so the edges leave out any 4f levels.", "By our own rule, a cell is partly crystallised if its cations' strongest Bragg peak is over half a perfect crystal's. Glassy ones have 0.15 to 0.4 of it, and some lie between.", "The hybrid's gaps of these glasses can miss those of real films by about 2 eV either way. Silica's is 9.9 eV against a measured 8.9 (Afanas'ev and Stesmans, 2000), and MgO's barriers on GaN are 2.3 eV for holes and 0.1 for electrons, against a measured 1.2 and 2.8 (Supardan and colleagues, 2019)."], "quench_ps": 13.8, "partly_crystallised": false, "density_g_cm3": 7.856, "optical_permittivity_zz": 3.994, "gap_ev": {"r2scan": 3.342, "hse06": 4.207, "dielectric_dependent_pbe0": 4.944, "dielectric_dependent_pbe0_with_vibrations": 4.803}, "cations": {"Ta": {"anions_around": 5.25, "median_bond_angstrom": 1.962}, "Tb": {"anions_around": 5.944, "median_bond_angstrom": 2.294}}, "largest_force_left_ev_angstrom": 0.046, "structure_from_learned_potential": {"lattice_angstrom": [[11.619, 0.0, 0.0], [0.0, 11.619, 0.0], [0.0, 0.0, 11.619]], "sites_fractional": [["O", 0.6959, 0.7525, 0.6305], ["Tb", 0.9649, 0.2351, 0.1351], ["Tb", 0.5378, 0.3591, 0.7819], ["Tb", 0.0827, 0.9319, 0.5744], ["O", 0.0703, 0.1438, 0.0035], ["O", 0.1882, 0.0601, 0.4762], ["O", 0.0032, 0.8645, 0.7403], ["Tb", 0.047, 0.9947, 0.876], ["Tb", 0.8572, 0.9823, 0.4038], ["Tb", 0.3996, 0.8954, 0.2256], ["O", 0.5454, 0.9907, 0.1146], ["O", 0.3079, 0.0411, 0.1436], ["Tb", 0.0632, 0.1918, 0.4295], ["Tb", 0.1219, 0.9927, 0.1617], ["O", 0.9183, 0.5751, 0.6556], ["O", 0.0748, 0.3916, 0.1301], ["O", 0.2939, 0.5481, 0.0015], ["O", 0.7028, 0.2571, 0.7752], ["Tb", 0.2317, 0.3783, 0.033], ["N", 0.4595, 0.3396, 0.3742], ["Tb", 0.3087, 0.5372, 0.793], ["Ta", 0.0746, 0.7667, 0.317], ["O", 0.6397, 0.7575, 0.1043], ["O", 0.1731, 0.3157, 0.5321], ["O", 0.9647, 0.3665, 0.4063], ["Tb", 0.688, 0.085, 0.1895], ["O", 0.5174, 0.7445, 0.8897], ["Tb", 0.5478, 0.0658, 0.7332], ["O", 0.8425, 0.3688, 0.2055], ["Tb", 0.4712, 0.6263, 0.0326], ["N", 0.3763, 0.2811, 0.1122], ["O", 0.4886, 0.9157, 0.64], ["Tb", 0.8089, 0.8898, 0.7124], ["O", 0.433, 0.0713, 0.3536], ["O", 0.735, 0.2507, 0.4973], ["O", 0.18, 0.5664, 0.6335], ["O", 0.4864, 0.5082, 0.8728], ["Tb", 0.8263, 0.6638, 0.5028], ["O", 0.4329, 0.2043, 0.8301], ["O", 0.1457, 0.1111, 0.763], ["N", 0.6235, 0.2231, 0.0275], ["Tb", 0.0374, 0.4558, 0.5634], ["Tb", 0.4385, 0.1214, 0.0077], ["O", 0.4216, 0.8369, 0.4204], ["Tb", 0.3072, 0.712, 0.5315], ["O", 0.8989, 0.0989, 0.8079], ["Ta", 0.805, 0.3202, 0.3593], ["O", 0.4546, 0.9751, 0.8773], ["O", 0.648, 0.4758, 0.6697], ["Ta", 0.7518, 0.1796, 0.934], ["O", 0.6759, 0.9883, 0.3592], ["N", 0.67, 0.701, 0.3781], ["Tb", 0.5575, 0.1887, 0.4407], ["O", 0.6825, 0.0402, 0.8677], ["O", 0.7064, 0.0203, 0.6146], ["O", 0.835, 0.6183, 0.1627], ["O", 0.3826, 0.3931, 0.6772], ["O", 0.1981, 0.3556, 0.8431], ["O", 0.8881, 0.8429, 0.5305], ["Tb", 0.3733, 0.8313, 0.7834], ["O", 0.7412, 0.5673, 0.8761], ["O", 0.8281, 0.1023, 0.0643], ["O", 0.6624, 0.2457, 0.2827], ["O", 0.2087, 0.8452, 0.2524], ["O", 0.4151, 0.6678, 0.6856], ["Tb", 0.6028, 0.8583, 0.4917], ["Tb", 0.2857, 0.2265, 0.7148], ["Tb", 0.0642, 0.6855, 0.7512], ["Tb", 0.3138, 0.1889, 0.2651], ["O", 0.7741, 0.8196, 0.8833], ["Tb", 0.8446, 0.6766, 0.9761], ["Tb", 0.5458, 0.348, 0.1699], ["O", 0.1366, 0.7796, 0.4704], ["Tb", 0.1854, 0.7126, 0.0337], ["O", 0.085, 0.6568, 0.1886], ["Tb", 0.3555, 0.9942, 0.5151], ["O", 0.0148, 0.6407, 0.9201], ["O", 0.9545, 0.0788, 0.537], ["Tb", 0.0315, 0.2532, 0.842], ["Tb", 0.826, 0.1713, 0.6445], ["O", 0.255, 0.876, 0.6381], ["Tb", 0.974, 0.5096, 0.2383], ["N", 0.5725, 0.5405, 0.2018], ["O", 0.3906, 0.5724, 0.4468], ["O", 0.7535, 0.4713, 0.4046], ["O", 0.9819, 0.6251, 0.3939], ["O", 0.8847, 0.1636, 0.3149], ["O", 0.3677, 0.7646, 0.0925], ["Tb", 0.6, 0.6406, 0.755], ["O", 0.1057, 0.8843, 0.0117], ["O", 0.4368, 0.1542, 0.5943], ["O", 0.1218, 0.1706, 0.2519], ["Tb", 0.6101, 0.8878, 0.9631], ["Tb", 0.8098, 0.4414, 0.7626], ["Ta", 0.6866, 0.6569, 0.22], ["N", 0.9812, 0.8939, 0.2844], ["O", 0.8702, 0.3058, 0.9326], ["Tb", 0.332, 0.4084, 0.5008], ["O", 0.9489, 0.329, 0.6806], ["O", 0.2312, 0.7134, 0.8403], ["Tb", 0.5626, 0.5174, 0.4062]]}, "structure_after_r2scan": {"lattice_angstrom": [[11.745, -0.198, -0.002], [-0.198, 11.733, 0.013], [-0.002, 0.013, 11.368]], "sites_fractional": [["O", 0.6998, 0.7551, 0.6411], ["Tb", 0.9727, 0.234, 0.1374], ["Tb", 0.5319, 0.357, 0.7901], ["Tb", 0.0885, 0.9443, 0.5861], ["O", 0.0786, 0.1725, 0.9897], ["O", 0.1981, 0.0702, 0.4736], ["O", 0.0031, 0.8697, 0.7516], ["Tb", 0.0471, 0.006, 0.8852], ["Tb", 0.8626, 0.9748, 0.402], ["Tb", 0.4171, 0.8891, 0.2246], ["O", 0.5485, 0.9995, 0.1162], ["O", 0.3163, 0.0356, 0.1547], ["Tb", 0.064, 0.1951, 0.4289], ["Tb", 0.1363, 0.9792, 0.1814], ["O", 0.9199, 0.5723, 0.6544], ["O", 0.0709, 0.3985, 0.1322], ["O", 0.2811, 0.5414, 0.0012], ["O", 0.6888, 0.2469, 0.7593], ["Tb", 0.2232, 0.3648, 0.0316], ["N", 0.4622, 0.3416, 0.3788], ["Tb", 0.3037, 0.5321, 0.7919], ["Ta", 0.0805, 0.76, 0.3335], ["O", 0.5978, 0.7721, 0.137], ["O", 0.1711, 0.3216, 0.5262], ["O", 0.969, 0.3636, 0.3867], ["Tb", 0.6949, 0.0888, 0.1927], ["O", 0.5171, 0.7419, 0.8976], ["Tb", 0.5493, 0.0686, 0.7377], ["O", 0.8374, 0.361, 0.1896], ["Tb", 0.4557, 0.6245, 0.0424], ["N", 0.3747, 0.2814, 0.117], ["O", 0.4908, 0.9159, 0.6448], ["Tb", 0.8094, 0.8958, 0.7263], ["O", 0.4472, 0.0742, 0.3554], ["O", 0.7364, 0.2626, 0.4978], ["O", 0.1876, 0.5644, 0.6217], ["O", 0.4798, 0.5082, 0.8765], ["Tb", 0.8301, 0.6711, 0.5105], ["O", 0.4245, 0.2033, 0.8312], ["O", 0.1381, 0.1063, 0.7478], ["N", 0.6239, 0.2248, 0.0157], ["Tb", 0.0369, 0.4647, 0.5454], ["Tb", 0.4388, 0.1224, 0.0136], ["O", 0.4294, 0.838, 0.4211], ["Tb", 0.312, 0.7132, 0.5303], ["O", 0.8994, 0.0998, 0.8022], ["Ta", 0.8059, 0.3193, 0.3506], ["O", 0.461, 0.9749, 0.8841], ["O", 0.6346, 0.4809, 0.6427], ["Ta", 0.7512, 0.1823, 0.9252], ["O", 0.6866, 0.9692, 0.3476], ["N", 0.6694, 0.692, 0.3931], ["Tb", 0.5564, 0.1991, 0.4499], ["O", 0.6919, 0.0322, 0.8629], ["O", 0.7075, 0.0149, 0.6059], ["O", 0.8196, 0.6294, 0.1598], ["O", 0.3858, 0.3918, 0.6731], ["O", 0.1986, 0.3555, 0.8319], ["O", 0.89, 0.8456, 0.5404], ["Tb", 0.3757, 0.83, 0.7898], ["O", 0.735, 0.5504, 0.8632], ["O", 0.831, 0.1108, 0.0563], ["O", 0.6598, 0.2446, 0.2835], ["O", 0.2192, 0.8386, 0.2812], ["O", 0.4165, 0.6705, 0.686], ["Tb", 0.6084, 0.8593, 0.4967], ["Tb", 0.2844, 0.2234, 0.7036], ["Tb", 0.0692, 0.6932, 0.7372], ["Tb", 0.3178, 0.1854, 0.2752], ["O", 0.7701, 0.809, 0.8964], ["Tb", 0.8436, 0.6595, 0.9669], ["Tb", 0.545, 0.3523, 0.1762], ["O", 0.1265, 0.7735, 0.4978], ["Tb", 0.1757, 0.7069, 0.0285], ["O", 0.0816, 0.6592, 0.1956], ["Tb", 0.3614, 0.9918, 0.514], ["O", 0.0147, 0.643, 0.9112], ["O", 0.9586, 0.0787, 0.5356], ["Tb", 0.0281, 0.2602, 0.8212], ["Tb", 0.8238, 0.1662, 0.6341], ["O", 0.2589, 0.8821, 0.6446], ["Tb", 0.9592, 0.5135, 0.2341], ["N", 0.5676, 0.5421, 0.2037], ["O", 0.4033, 0.5797, 0.4466], ["O", 0.7676, 0.4715, 0.3902], ["O", 0.9874, 0.6143, 0.4042], ["O", 0.8787, 0.1597, 0.3122], ["O", 0.3518, 0.7657, 0.089], ["Tb", 0.5965, 0.6397, 0.7587], ["O", 0.1137, 0.8908, 0.0175], ["O", 0.4357, 0.1507, 0.598], ["O", 0.1234, 0.1652, 0.2476], ["Tb", 0.6105, 0.8865, 0.9721], ["Tb", 0.8006, 0.4332, 0.7376], ["Ta", 0.673, 0.6631, 0.2274], ["N", 0.9922, 0.8838, 0.2959], ["O", 0.8619, 0.3126, 0.903], ["Tb", 0.33, 0.4192, 0.4955], ["O", 0.9444, 0.3295, 0.6575], ["O", 0.2301, 0.7075, 0.8348], ["Tb", 0.5779, 0.5138, 0.4412]]}, "run_times": ["r²SCAN and HSE06 on the channel's crystal in our DFT code (4 atoms): 11 s on 16 vCPUs (Intel Xeon).", "melt, quench and vibrations of the glass with PET-MAD, 6 runs (101 atoms): 936 to 1,481 s each on 4 vCPUs (AMD EPYC, Intel Xeon).", "r²SCAN relaxation of the glass in our DFT code, 6 runs (101 atoms): 205 to 539 s each on 16 vCPUs (AMD EPYC, Intel Xeon).", "levels of the glass in our DFT code, once with HSE06 and twice with dielectric-dependent PBE0, 6 runs (101 atoms): 246 to 624 s each on 16 vCPUs (AMD EPYC, Intel Xeon).", "melt and quench of the insulator on the channel with PET-MAD, 10 runs (280 atoms): 684 to 1,571 s each on 16 vCPUs (AMD EPYC, Intel Xeon).", "r²SCAN relaxation of the stack in our DFT code, 10 runs (370 atoms): 398 to 1,507 s each on 16 vCPUs (AMD EPYC, Intel Xeon)."]}